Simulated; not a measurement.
{"material": "amorphous Ta₅₉Hf₄₁ oxide", "nominal_atomic_percent": {"Hf": 12.44, "O": 69.65, "Ta": 17.91}, "how_its_cells_were_made": "The learned potential PET-MAD-S 1.6 cooled 6 melts of about 100 atoms (starting temperature 4300 to 4500 K) at 95 to 99 K/ps, with its pressure corrected to DFT's, to 45% of their starting temperature, and then to 300 K in a few ps. VASP, in r²SCAN+rVV10 without spin, then relaxed each glass's atoms and volume at 0 K. Springs kept the hot anions from pairing. So fast a quench leaves more disorder than a real glass has, and the composition may really crystallise or unmix.", "cells": 6, "density": {"method": "The volume that VASP's r²SCAN+rVV10 gave after the learned potential's quench.", "known_error": "It was 4% from the measured density (root mean square) in 45 oxide glasses and dense films.", "g_per_cm3": 8.14}, "thermal_conductivity": {"method": "Calculated by the harmonic theory of Allen and Feldman, in r²SCAN+rVV10 without spin, by our plane-wave PAW DFT code. That relaxed each cell's atoms again at its volume, to 0.003 eV/Å, and found its force constants by perturbation theory, at 500 eV and Γ. They were interpolated to 4×4×4 wavevectors, with the long-ranged forces of the Born charges. A mode's diffusivity sums its couplings to the others by the heat flux, and we gave that sum's delta function a Gaussian's standard deviation of 1.1 to 1.2 meV, which is four spacings of the lower half of the modes. The modes have Bose–Einstein statistics, and the structure is frozen at every temperature. Anharmonicity, the long free paths of sound waves, any electrons' heat and a film's interfaces are left out.", "known_error": "It usually reads low, and it failed its check on films. For about 55 bulk oxide glasses at room temperature, it gave a median 0.8 of the measured value, and 0.65 to 1.1 for eight in ten. About a quarter of those were measured as diffusivities, which we multiplied by our own heat capacities. For 19 oxide and nitride films the median was 0.8 too, but that range was 0.5 to 1.6, and it predicted the changes between one laboratory's films no better than assuming none. In–Zn and In–Ga–Zn oxides read 0.45 to 0.75, and no oxide of Hf or Zr could be checked. Other temperatures are nearly unchecked, and the cold values can be much lower still, as Si₃N₄'s was at 100 K.", "numerical_tests": "In tests on three to fourteen oxide cells each, other k-points, a higher cutoff or HSE06 moved the value at 300 K by under 2%. Twice the atoms moved Al₂O₃'s by 2%, and SiO₂'s by −1 ± 8%. VASP's force constants, with our own sum, agreed within 3% in two cells.", "cautions": ["Some of these results are doubtful; see the notes after them."], "at_300_k_w_per_m_k": 0.712, "its_standard_error_over_the_cells": 0.01, "by_cell_at_300_k_w_per_m_k": {"1": 0.773, "2": 0.689, "3": 0.694, "4": 0.711, "5": 0.712, "6": 0.692}, "thermal_diffusivity_at_300_k_mm2_per_s": 0.31, "by_temperature_w_per_m_k": {"100 K": 0.368, "150 K": 0.495, "200 K": 0.589, "250 K": 0.66, "300 K": 0.712, "400 K": 0.78, "500 K": 0.82, "600 K": 0.845}, "notes_on_the_results": {"cautions": ["In cell 2, some interpolated modes away from Γ are imaginary, and are left out."]}}, "minimum_thermal_conductivity": {"method": "Cahill and Pohl's formula, for comparison, with the speeds of sound from Voigt's averages of VASP's r²SCAN+rVV10 elastic constants. For those a learned potential proposed how the ions follow a strain.", "known_error": "For about 75 oxides and nitrides, the value at 300 K was a median 1.0 times the measured one, and 0.7 to 1.6 for eight in ten. Such cells' Young's moduli average about a fifth under the measured ones, so the speeds are probably a tenth low.", "longitudinal_and_transverse_speeds_km_per_s": [4.27, 2.32], "at_300_k_w_per_m_k": 0.81, "at_high_temperature_w_per_m_k": 0.88}, "thermodynamics": {"method": "Our harmonic sums over the same r²SCAN+rVV10 modes of our DFT code, at constant volume.", "known_error": "They weren't checked against measurements. They leave out anharmonicity, expansion, the glass transition and the configurational entropy.", "heat_capacity_j_per_g_k": {"100 K": 0.123, "150 K": 0.18, "200 K": 0.224, "250 K": 0.257, "300 K": 0.282, "400 K": 0.315, "500 K": 0.335, "600 K": 0.347}, "vibrational_entropy_at_300_k_j_per_k_and_mole_of_atoms": 20.5, "zero_point_energy_mev_per_atom": 70.3}, "vibrations": {"method": "Our sums over the same harmonic r²SCAN+rVV10 modes and Allen–Feldman diffusivities of our DFT code, with the cells pooled. A participation ratio is 1 where all atoms share a mode's energy equally.", "known_error": "They weren't checked against measurements. In four cells of various glasses, VASP's wavenumbers agreed within about 5 cm⁻¹ (root mean square). So small a cell describes the lowest band poorly, and overstates a localised mode's participation ratio.", "columns": ["per cent of the modes", "their mean diffusivity in mm²/s", "per cent of the conductivity at 300 K", "their mean participation ratio at Γ", "per cent of the infrared intensity at Γ, by the Born charges of every cell"], "by_wavenumber_per_cm": {"0 to 100": [11.1, 0.502, 24.0, 0.25, 0.8], "100 to 200": [18.6, 0.33, 25.5, 0.32, 4.2], "200 to 300": [15.5, 0.263, 15.7, 0.36, 12.8], "300 to 400": [13.1, 0.273, 12.3, 0.33, 17.8], "400 to 500": [12.6, 0.232, 8.8, 0.27, 15.0], "500 to 600": [8.8, 0.226, 5.0, 0.2, 16.5], "600 to 700": [7.9, 0.271, 4.4, 0.23, 18.9], "700 to 800": [4.9, 0.283, 2.3, 0.2, 7.5], "800 to 900": [4.4, 0.287, 1.6, 0.18, 4.1], "900 to 1000": [2.8, 0.129, 0.4, 0.09, 2.3], "1000 to 1100": [0.2, 0.019, 0.0, 0.03, 0.2]}}, "dielectric_response": {"method": "Perturbation theory in r²SCAN+rVV10 by our DFT code, on a shifted 2×2×2 mesh, with the ions' part from the harmonic modes at Γ. One soft mode can dominate that part in a cell, so these are medians over every cell.", "known_error": "These weren't themselves checked against measurements. In 356 oxide cells both constants were a median 2% above those of a method in VASP, whose static constant erred by about 25% against measured oxides. That one was 1.6 to 1.8 times too high for five of nine films with much La or Zr, and only 0.4 to 0.6 of the four highest measured constants, those of Nb₂O₅, SrTa₂O₆, LaLuO₃ and a bismuth borate.", "electronic_dielectric_constant": 4.25, "static_dielectric_constant": 18.8, "mean_born_charges_e": {"Hf": 5.23, "O": -2.45, "Ta": 5.94}}, "run_times": ["r²SCAN+rVV10 relaxation, perturbation theory with a field and Allen–Feldman sums in our DFT code, 6 runs (99 to 102 atoms): 596 to 781 s each on 16 vCPUs (AMD EPYC)."]}